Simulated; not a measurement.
{"formula": "NaScS2", "space_group": "R-3m", "property": "large polarons", "method": {"name": "r²SCAN, by Fröhlich's model and Feynman's solution of it, from the band masses, the Born charges and the vibrations at Γ", "program": "dft", "known_error": "In our tests on six simple semiconductors and halides, the electrons' coupling lay within 20% of the value that follows from measurements in five (listed by Devreese, arXiv:cond-mat/0004497) and was half of it in CuCl (whose measured phonon we took from memory), and holes, edges of d or f bands and compounds of Pb, Bi or Po weren't tested."}, "notes": ["Masses are in electron masses, at the polar phonons' energy from each band edge, and α is the Fröhlich coupling. The model leaves out short-range forces, which can trap a carrier whatever its α.", "Here k is in the reciprocal vectors of the cell that is given.", "The remaining notes are on the crystal's structure and ground state.", "The gap in r²SCAN is typically 20 to 30% too narrow, by our tests."], "values": {"electron_frohlich_coupling": 1.78, "electron_polaron_binding_meV": 81, "electron_polaron_mass_m_e": 1.1, "hole_frohlich_coupling": 1.74, "hole_polaron_binding_meV": 78, "hole_polaron_mass_m_e": 1.1, "mean_longitudinal_polar_phonon_meV": 45}, "structure": {"cell": {"a": 3.76, "c": 19.697}, "sites": [["Na", "3a", 0, 0, 0], ["Sc", "3b", 0, 0, 0.5], ["S", "6c", 0, 0, 0.2391]], "relaxed_in": "r²SCAN", "starting_structure": "a calculated one from the Materials Project"}, "ground_state": {"method": "r²SCAN", "program": "dft", "energy_above_hull_meV_per_atom": 0, "magnetic_order": "none"}, "notes_on_the_results": {"notes": ["ε∞ is 5.47 and ε₀ is 14.2, and 1/ε∞ − 1/ε₀, as a mean over directions, is 0.112. The longitudinal polar modes that screen most lie between 37 and 48 meV.", "Electrons, at the zone-boundary point k = (0, 0.5, 1): the conductivity mass is 0.72, and α uses ⟨√m⟩² = 0.82. Summed over the polar modes, α is 1.78, and with a mean phonon of 44 meV the length √(ħ/2mω) is 10.2 Å. The polaron is bound by 80.9 meV, and its mass is 1.1. With the band's anisotropy, the coupling is taken to add to the polaron's mass as α = 2.08 would in a round band. By direction and band, the masses run from about 0.41 to 2.8 or more, so one mass stands for them only roughly.", "Holes, at Γ: the conductivity mass is 0.74, and α uses ⟨√m⟩² = 0.77, over 2 bands. Summed over the polar modes, α is 1.74, and with a mean phonon of 44 meV the length √(ħ/2mω) is 10.6 Å. The polaron is bound by 78.2 meV, and its mass is 1.1. With the band's anisotropy, the coupling is taken to add to the polaron's mass as α = 2.07 would in a round band. The bands' mixing, which is left out, would make the polaron heavier. By direction and band, the masses run from about 0.25 to 4.2 or more, so one mass stands for them only roughly."]}, "run_times": {"this_property": ["r²SCAN DFPT Γ-point phonons, permittivity and Born charges with their ground state (4 atoms, 196 k-points, further k-points of its own for the field's response): 21 s on 4 vCPUs (AMD EPYC).", "r²SCAN single point with band energies, 2 runs (4 atoms, 108 k-points): 5 s (bands at 56 k-points) and 6 s (bands at 98 k-points) on 4 vCPUs (AMD EPYC).", "Together these used 2.1 vCPU-minutes."]}}